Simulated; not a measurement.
{"formula": "Sc6PdAs2Se3", "space_group": "C2/m", "property": "electric field gradients and quadrupole couplings", "method": {"name": "r²SCAN", "program": "dft", "known_error": "In our tests on 74 crystals, 83 quadrupole couplings of various elements lay typically 10% from the measured ones, and within 25% four times in five, though small ones can be far off."}, "notes": ["The gradients are for atoms at rest. Vzz is the tensor's principal value of largest size. A coupling is the size of eQVzz/h, for the isotope's tabulated quadrupole moment Q (Stone, IAEA, INDC(NDS)-0833, 2021). A site's number counts its element's sites in the structure's order."], "caution": "Some of these results are doubtful; see the notes after them.", "structure": {"cell": {"a": 16.937, "b": 3.835, "c": 7.782, "beta": 103.89}, "sites": [["Sc", "4i", 0.1658, 0, 0.0896], ["Sc", "4i", 0.1706, 0, 0.5754], ["Sc", "4i", 0.4985, 0, 0.7576], ["Pd", "2a", 0, 0, 0], ["As", "4i", 0.3343, 0, 0.6678], ["Se", "2c", 0, 0, 0.5], ["Se", "4i", 0.3318, 0, 0.1681]], "relaxed_in": "r²SCAN", "starting_structure": "a calculated one from the Alexandria database"}, "values": {"sites": {"Sc1": {"Vzz_1e21_V_per_m2": -0.71, "asymmetry": 0.16, "isotope": "45Sc", "quadrupole_coupling_size_MHz": 3.79, "highest_NQR_line_MHz": 0.811}, "Sc2": {"Vzz_1e21_V_per_m2": 0.17, "asymmetry": 0.2, "isotope": "45Sc", "quadrupole_coupling_size_MHz": 0.884, "highest_NQR_line_MHz": 0.189}, "Sc3": {"Vzz_1e21_V_per_m2": 0.55, "asymmetry": 0.47, "isotope": "45Sc", "quadrupole_coupling_size_MHz": 2.91, "highest_NQR_line_MHz": 0.61}, "Pd": {"Vzz_1e21_V_per_m2": null}, "As": {"Vzz_1e21_V_per_m2": -0.54, "asymmetry": 0.95, "Vzz_axis": "along b", "isotope": "75As", "quadrupole_coupling_size_MHz": 4.04, "highest_NQR_line_MHz": 2.3}, "Se1": {"Vzz_1e21_V_per_m2": 1.12, "asymmetry": 0.91}, "Se2": {"Vzz_1e21_V_per_m2": -0.75, "asymmetry": 0.68}}}, "ground_state": {"method": "r²SCAN", "program": "dft", "energy_above_hull_meV_per_atom": 67, "magnetic_order": "none"}, "notes_on_the_results": {"notes": ["In 10²¹ V/m², Vzz comes out as −7.51 (asymmetry 0.06) at Pd. That isn't given as a value, since it's what is left of large parts that cancel, on which our codes have disagreed.", "At As, a coarser mesh of k-points changes the gradient by 11%.", "By Löwdin's projections, As's p orbital along the axis of Vzz holds 1.39 electrons, and the two across it 1.40 each on average. These counts move charge from anions to cations, so they compare only between sites with like neighbours, and to about 0.03 electron. In our tests an imbalance of under 0.2 electron followed the gradient poorly.", "At Sc1, Sc2, Sc3, Se1 and Se2, a coarser mesh of k-points may change the gradient by up to a quarter, or by 0.04 × 10²¹ V/m² where it is small.", "Where the asymmetry is near 1, Vzz's sign and axis say little."]}, "run_times": {"this_property": ["r²SCAN single point with electric field gradients, 2 runs (12 atoms): 16 s (392 k-points) and 29 s (864 k-points) on 16 vCPUs (AMD EPYC).", "r²SCAN single point (12 atoms, 392 k-points): 35 s on 16 vCPUs (Intel Xeon).", "Together these used 21 vCPU-minutes."]}}